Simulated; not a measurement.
{"formula": "Mo2FeNi6", "space_group": "C2/m", "property": "electric field gradients and quadrupole couplings", "method": {"name": "r²SCAN", "program": "our DFT code", "known_error": "In our tests on 74 crystals, none a known magnet or with a U, 83 quadrupole couplings lay typically 10% from the measured ones, but small ones can be far off, and in four salts with nearly degenerate d orbitals Fe's Mössbauer splittings were mostly 1.6 to 3 times too large."}, "notes": ["The gradients are for atoms at rest. Vzz is the tensor's principal value of largest size. A coupling is the size of eQVzz/h, for the isotope's tabulated quadrupole moment Q (Stone, IAEA, INDC(NDS)-0833, 2021). A site's number counts its element's sites in the structure's order.", "The gradients are those of the magnetic state, whose order, uneven filling of the orbitals or slight distortion can give a site a gradient or an asymmetry that the structure's symmetry forbids. Where it makes a site's atoms differ, the largest is given. An NQR line leaves out the hyperfine field of that order, which would split it.", "The remaining notes are on the crystal's structure and ground state.", "r²SCAN puts the magnetic metals Cr, Fe and Co too low in energy beside many of their compounds, so one that has been made can seem unstable, most of all where that element is among its competing phases.", "r²SCAN can give a metal moments that are too large, or that the real one lacks, and can choose the wrong order."], "caution": "Some of these results are doubtful; see the notes after them.", "values": {"sites": {"Mo": {"Vzz_1e21_V_per_m2": 1.95, "asymmetry": 0.5, "Vzz_axis": "towards a neighbouring Ni", "isotope": "95Mo", "quadrupole_coupling_size_MHz": 1.04, "highest_NQR_line_MHz": 0.297}, "Fe": {"Vzz_1e21_V_per_m2": 1.25, "asymmetry": 0.06}, "Ni1": {"Vzz_1e21_V_per_m2": 1.54, "asymmetry": 0.41, "isotope": "61Ni", "quadrupole_coupling_size_MHz": 6.04, "highest_NQR_line_MHz": 3.1}, "Ni2": {"Vzz_1e21_V_per_m2": -1.99, "asymmetry": 0.87, "isotope": "61Ni", "quadrupole_coupling_size_MHz": 7.81, "highest_NQR_line_MHz": 4.37}, "Ni3": {"Vzz_1e21_V_per_m2": 1.26, "asymmetry": 0.39, "isotope": "61Ni", "quadrupole_coupling_size_MHz": 4.95, "highest_NQR_line_MHz": 2.54}}}, "structure": {"cell": {"a": 10.81, "b": 3.599, "c": 5.68, "beta": 108.52}, "sites": [["Mo", "4i", 0.4395, 0, 0.6702], ["Fe", "2a", 0, 0, 0], ["Ni", "4i", 0.1119, 0, 0.6695], ["Ni", "4i", 0.2236, 0, 0.3304], ["Ni", "4i", 0.3322, 0, 0.0021]], "relaxed_in": "r²SCAN", "starting_structure": "a calculated one from the Alexandria database"}, "ground_state": {"method": "r²SCAN", "program": "our DFT code", "energy_above_hull_meV_per_atom": 143, "magnetic_order": "antiferromagnetic"}, "notes_on_the_results": {"notes": ["By Löwdin's projections, Mo's d orbitals hold 5.47 electrons, and dxy + dx²−y² − (dxz + dyz)/2 − dz² is +0.09, with z along the axis of Vzz. These counts move charge from anions to cations, so they compare only between sites with like neighbours, and to about 0.03 electron. A positive imbalance makes Vzz more positive, but uneven p orbitals, which aren't counted, often outweigh it.", "The gradient at Ni1, Ni2 and Ni3 is less sure than the known error says. In our repeats of gradients over 0.3 × 10²¹ V/m² that passed our other checks, our DFT code's and VASP's sizes differed by over a quarter at 17 of 48 sites of Ni and 12 of 44 of Ir, against 4% of all others.", "At Fe, Ni1, Ni2 and Ni3, a coarser mesh of k-points may change the gradient by up to a quarter, or by 0.04 × 10²¹ V/m² where it is small.", "Where the asymmetry is near 1, Vzz's sign and axis say little."]}, "run_times": {"this_property": ["Our DFT code, r²SCAN single point with electric field gradients, 2 runs (18 atoms, spin-polarised): 2.6 min (540 k-points) and 5.3 min (972 k-points) on 16 vCPUs (AMD EPYC).", "Our DFT code, r²SCAN single point (18 atoms, 450 k-points, spin-polarised): 2.7 min on 16 vCPUs (Intel Xeon).", "Together these used 2.8 vCPU-hours."]}}